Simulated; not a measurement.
{"formula": "Cs3PuSb2Te6", "space_group": "C2/m", "property": "magnetic ground state among collinear orders", "method": {"name": "r²SCAN+rVV10", "program": "dft", "known_error": "On compounds of Ce, Yb and the actinides in our tests, it told rightly whether a magnet has a net moment or is an antiferromagnet in 29 of 41, and gave moments to 30 of 43 that have no magnetic order."}, "notes": ["The moments are spins alone, and a site's is that within a sphere whose radius is about 0.4 of its atom's shortest bond.", "A label such as Te1 counts that element's sites, in the structure's order.", "The values with spin–orbit coupling rest on a further run, with no atom moved and the spins started along c. All the others leave it out. A small change in an actinide's spin doesn't show that the coupling matters little.", "A partly filled 5f shell has several states in r²SCAN, and a calculation can end in one that is up to 0.1 eV per atom above the lowest, with another gap and another ranking of the magnetic orders.", "The moments on plutonium are the spins alone, without the orbital moment, which opposes the spin and is usually as large or larger. The real moments on plutonium, and their order, may be quite different, or they may vanish. With five 5f electrons plutonium's real moment is about 1 μB at most, and with six it is zero, so a larger spin here doesn't mean a larger real moment.", "With moments on an open 5f shell, the gap in r²SCAN+rVV10 was typically one to two thirds of HSE06's in our tests, both without spin–orbit coupling, which may narrow them.", "The nearest spins form triangles, whose three spins can't all be opposed. So a non-collinear order, which this search leaves out, may be lower."], "caution": "Some of these results are doubtful; see the notes after them.", "values": {"magnetic_order": "antiferromagnetic", "kind_of_order_is_decided_in_this_method": true, "net_moment_μB_per_formula_unit": 0.0, "site_moments_μB": {"Pu": [4.98, -4.98], "Te1": [0.03, -0.03], "Te2": [0.03, -0.03]}, "with_spin_orbit": {"sizes_of_spin_moments_μB": {"Pu": 4.8}}, "without_it_on_the_same_k_points": {"sizes_of_spin_moments_μB": {"Pu": 4.98}}, "list_of_orders": [{"order": "the ground state's order (spins opposed in half of the Pu–Pu pairs at 7.85 Å and none at 9.22 Å)", "energy_meV_per_magnetic_atom": -1.4}, {"order": "spins opposed in half of the Pu–Pu pairs at 7.85 Å and all at 9.22 Å", "energy_meV_per_magnetic_atom": -1.0}, {"order": "spins opposed in all of the Pu–Pu pairs at 7.85 Å and none at 9.22 Å", "energy_meV_per_magnetic_atom": -0.1}, {"order": "spins opposed in none of the Pu–Pu pairs at 7.85 Å and all at 9.22 Å", "energy_meV_per_magnetic_atom": -0.1}, {"order": "parallel spins", "energy_meV_per_magnetic_atom": 0}]}, "structure": {"cell": {"a": 7.889, "b": 13.661, "c": 9.211, "beta": 106.51}, "sites": [["Cs", "2a", 0, 0, 0], ["Cs", "4g", 0, 0.3357, 0], ["Pu", "2d", 0, 0.5, 0.5], ["Sb", "4h", 0, 0.1667, 0.5], ["Te", "4i", 0.2235, 0, 0.689], ["Te", "8j", 0.2335, 0.3302, 0.6912]], "relaxed_in": "r²SCAN+rVV10", "starting_structure": "a calculated one from the Alexandria database"}, "ground_state": {"method": "r²SCAN+rVV10", "program": "dft", "energy_above_hull_meV_per_atom": 19}, "notes_on_the_results": {"notes": ["By their coarse meshes of k-points, the list's energies can be several meV off.", "Spins are opposed in 2/3 of the Pu–Pu pairs at 7.89 Å and in none at 9.21 Å. The spins form alternating (110) layers, 6.6 Å apart. With its spins parallel, the net moment is 5.00 μB per formula unit, which counts the spin outside the spheres too.", "This is the lowest state found from six collinear starts. The list's distances and energies, per Pu, are from rougher runs with fewer k-points, on the structure relaxed from parallel spins. With the two compared states relaxed and with the full k-points, this state lies 9.5 meV per Pu below parallel spins. The list leaves out further states, from +1.9 up."]}}